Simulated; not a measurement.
{"property": "core-level binding energies and their shifts (XPS)", "surface": "bare anatase TiO₂(101)", "species": "BuSH (butanethiol), adsorbed whole. Its S is bonded to 1 Ti of the surface. It donates 1 hydrogen bond.", "structure_from": "r²SCAN+rVV10 in our DFT code relaxed it, after a search with a learned potential. It's the lowest structure found in which the adsorbate stays whole, and its reactions, which may lead lower, weren't searched for. In that functional it lies at -1.18 eV from the clean slab and the free adsorbate.", "series": ["Core levels after adsorption of H2S and the thiols, RSH, on bare anatase TiO₂(101), changing the group R", "Core levels after adsorption of BuSH on bare oxides, changing the oxide"], "slab": "The slab was cut from the bulk crystal, with 4 corrugated layers, of which the lowest is held. Its back is bare and relaxed. Here its cell has 96 O, 48 Ti, 4 C, S and 10 H in all, on 1.16 nm², which makes 0.86 of the added species per nm².", "definition": "A binding energy is the energy that takes one electron out of that atom's core shell, with the other electrons relaxed and the nuclei held, as in the main line of an X-ray photoelectron spectrum (XPS). It counts from the clean face's vacuum level, with the substrate's own lines held where they are on the clean face, as spectra are aligned in practice. A measured spectrum counts from the sample's Fermi level, and so lies several eV lower, so it's the distances between the lines here, the substrate's included, that compare with one. A shift is this line less the other, so that a positive one is a higher binding energy. Its initial-state part is the change in the depth of the shell's Kohn–Sham level without a hole, and its final-state part is the rest, which is negative where the hole is better screened. Satellites, multiplets and vibrations are left out.", "method": "Plane-wave PAW DFT in VASP 6.6.1, in r²SCAN, HSE06 and PBEsol, all on that one structure, with a cutoff of 450 eV, real-space projectors, Gaussian smearing of 0.05 eV, the Γ point, and the Coulomb kernel cut off across the vacuum. The PAW files are O, Ti_sv, C, S_GW and H. Each energy is the difference of two self-consistent total energies, with and without the hole (ΔSCF). The hole is spherical and has no spin, and the rest of the core is frozen. The runs have no spin. The electron leaves the slab. Our own classical correction turns the thin slab, with a hole in every cell, into a thick solid with one hole. It treats the hole as a charge in a layered dielectric (after Komsa and Pasquarello, Phys. Rev. Lett. 110, 095505, 2013), whose permittivity is the slab's own answer to a field in r²SCAN. With a hole the bands' fillings are held, with few or no empty bands, so VASP's warnings of too few bands and of their order are expected. The energy is minimised until a step gains under 3 meV, or for at most 16 steps (twice, if those still gain over 30), in PBEsol from the ground state's orbitals, and then in each other functional from the last one's. That aims at the state which grows out of the ground state, though where the hole pulls an empty level down, electrons can drift into it. Charges are Bader's, from critic2, and count the hole's own. They're only a rough guide to a shift, since a hole makes its atom's basin swell, and the border between two atoms of one element moves easily. So a species' gain of Bader electrons overstates what the hole draws from the slab, most of all where its atom is bonded to the surface. A bond here is a distance within about 0.4 Å of the sum of two covalent radii.", "scale": "The calculation gives only differences, so each functional is made to match one measured line of each element, which no shift depends on: S 2p3/2 at 170.2 eV in H2S gas (as given by Jolly, 1980); C 1s at 290.84 eV in CH4 gas (as given by Wang and Chong, 2025); Ti 2p3/2 at 453.8 eV from the Fermi level in titanium (as given by the X-Ray Data Booklet), with HSE06 made to match r²SCAN on TiCl4 gas instead; O 1s at 539.9 eV in H2O gas (as given by Ozaki et al., 2016). ", "known_errors": "Our lab check was on OH, water and small molecules on oxides, half of them on TiO₂. r²SCAN missed 14 measured shifts between two lines of one element in one sample by 0.30 eV on average, or 11% of their mean size (HSE06 by 0.31 eV and PBEsol by 0.29 eV), and by 1.1 at most, and had the right sign in 14 of the 14 of 0.2 eV or more. It missed 4 distances between lines of unlike elements by 0.34 eV on average, or 0.16% (HSE06 by 0.26 eV and PBEsol by 0.53 eV), and by 0.5 at most. That met our own marks. It had no case like this one, with such a species on this sort of substrate, so these values' errors may be larger. A transition metal's own line in a compound is less sure: r²SCAN missed 6 measured shifts of Ti, Cr, Fe and Co between gases by 0.45 eV on average, or 18% (HSE06 by 0.30 eV). The scale of Ti is set in a metallic crystal, and carries over to other materials less well. On such scales r²SCAN's binding energies of gases were off from measurements by -0.1 to +0.1 eV for Sn, -1.2 to -0.3 eV for Ti, -1.1 to -0.3 eV for Cr, +0.3 to +0.4 eV for Fe and +0.2 to +0.9 eV for Co (at most 0.3%), and no other element was tested. A distance between such a line and another element's has that error too, and shifts between like compounds should be surer. On the molecules by which we chose the PAW files, r²SCAN's shifts differed on average from those of all-electron PySCF, whose whole core relaxes, by 0.29 eV for S (6%; 6 molecules; 0.05 eV in the final-state part alone), 0.05 eV for C (1%; 10 molecules; 0.03 eV in the final-state part alone), 0.09 eV for Ti (3%; 3 molecules; 0.10 eV in the final-state part alone) and 0.03 eV for O (2%; 8 molecules; 0.05 eV in the final-state part alone). In tests on a few insulators and semiconductors, a line moved by 0.03 eV on average and 0.16 at most with the holes twice as far apart, at the same coverage (21 holes, in PBEsol); by 0.03 eV on average and 0.10 at most with a thicker slab (9 holes, in PBEsol); by 0.01 eV on average and 0.08 at most with a finer k-mesh (15 holes, in PBEsol); by 0.03 eV on average and 0.13 at most with a cutoff of 600 eV and exact projectors (9 holes, in r²SCAN). Between our thin slabs of one compound, the distance of the substrate's own lines from each other varies by up to about 0.4 eV (0.7 in SrTiO₃). No shift of a surface species from a free molecule was checked against measurements, and such a one also has the error of the face's vacuum level. The lines are for this coverage, and include the field of the species in the other cells. In three PBEsol tests outside metals, a quarter of the coverage moved a line by 0.14 to 0.37 eV, or 14 to 27% of the species' change to the vacuum level. A line also depends on its structure: bonds 0.02 Å shorter moved one molecule's Hf 4f by 0.22 eV.", "substrate": {"about": "Its own lines are of a hole on one atom near the clean slab's middle, which is only 6 Å under its outermost atoms, moved by their initial-state shifts to the mean of that element's atoms there.", "binding_energy_eV": {"Ti 2p3/2": {"r²SCAN": 463.4, "HSE06": 463.7, "PBEsol": 462.98}, "O 1s": {"r²SCAN": 535.58, "HSE06": 535.64, "PBEsol": 535.67}}, "electronic_permittivity_in_the_slab's_middle_in_r²SCAN": 5.3, "change_of_the_vacuum_level_from_the_clean_face's_in_r²SCAN_eV": -0.68}, "lines": [{"line": "S 2p3/2", "atom": "S1", "which_is": "S in BuSH, bonded to H and C, and to Ti of the surface", "atoms_like_it_with_itself": 1, "bond_lengths_ang": {"H": [1.35], "C": [1.83], "surface Ti": [2.71]}, "hydrogen_bonds": ["donated to O, 2.24 Å from the H"], "height_over_the_clean_face's_outermost_heavy_atom_ang": 1.8, "binding_energy_eV": {"r²SCAN": 168.88, "HSE06": 168.97, "PBEsol": 168.83}, "shifts": [{"from": "free BuSH's S bonded to H and C", "eV": {"r²SCAN": -0.17, "HSE06": -0.1, "PBEsol": -0.25}, "initial-state_part_in_r²SCAN_eV": 1.44, "final-state_part_in_r²SCAN_eV": -1.61}], "in_r²SCAN": {"bader_charge_without_and_with_the_hole_e": [-0.04, -0.08], "species'_gain_of_bader_electrons_with_the_hole": 0.18, "correction_for_the_hole's_images_already_included_eV": 3.55}}, {"line": "C 1s", "atom": "C2", "which_is": "C in BuSH, bonded to 2 H, C and S", "atoms_like_it_with_itself": 1, "bond_lengths_ang": {"H": [1.09, 1.09], "C": [1.52], "S": [1.83]}, "height_over_the_clean_face's_outermost_heavy_atom_ang": 2.5, "binding_energy_eV": {"r²SCAN": 290.9, "HSE06": 290.98, "PBEsol": 290.87}, "shifts": [{"from": "free BuSH's C bonded to 2 H, C and S", "eV": {"r²SCAN": -0.38, "HSE06": -0.33, "PBEsol": -0.46}, "initial-state_part_in_r²SCAN_eV": 0.86, "final-state_part_in_r²SCAN_eV": -1.24}], "in_r²SCAN": {"bader_charge_without_and_with_the_hole_e": [-0.03, -1.07], "species'_gain_of_bader_electrons_with_the_hole": 0.13, "correction_for_the_hole's_images_already_included_eV": 3.67}}, {"line": "C 1s", "atom": "C3", "which_is": "C in BuSH, bonded to 2 H and 2 C", "atoms_like_it_with_itself": 2, "bond_lengths_ang": {"H": [1.1, 1.1], "C": [1.52, 1.53]}, "height_over_the_clean_face's_outermost_heavy_atom_ang": 2.2, "binding_energy_eV": {"r²SCAN": 290.21, "HSE06": 290.28, "PBEsol": 290.19}, "shifts": [{"from": "free BuSH's C bonded to 2 H and 2 C (the mean of 2 such atoms, at 290.67 eV in r²SCAN)", "eV": {"r²SCAN": -0.46, "HSE06": -0.41, "PBEsol": -0.54}, "initial-state_part_in_r²SCAN_eV": 0.77, "final-state_part_in_r²SCAN_eV": -1.23}], "in_r²SCAN": {"bader_charge_without_and_with_the_hole_e": [0.05, -1.07], "species'_gain_of_bader_electrons_with_the_hole": 0.1, "range_of_the_like_atoms'_initial-state_shifts_from_this_one_eV": [0.0, 0.17], "correction_for_the_hole's_images_already_included_eV": 3.67}}, {"line": "C 1s", "atom": "C4", "which_is": "C in BuSH, bonded to 3 H and C", "atoms_like_it_with_itself": 1, "bond_lengths_ang": {"H": [1.09, 1.09, 1.09], "C": [1.52]}, "height_over_the_clean_face's_outermost_heavy_atom_ang": 2.9, "binding_energy_eV": {"r²SCAN": 290.1, "HSE06": 290.15, "PBEsol": 290.06}, "shifts": [{"from": "free BuSH's C bonded to 3 H and C", "eV": {"r²SCAN": -0.54, "HSE06": -0.5, "PBEsol": -0.61}, "initial-state_part_in_r²SCAN_eV": 0.49, "final-state_part_in_r²SCAN_eV": -1.03}], "in_r²SCAN": {"bader_charge_without_and_with_the_hole_e": [0.15, -1.08], "species'_gain_of_bader_electrons_with_the_hole": 0.08, "correction_for_the_hole's_images_already_included_eV": 3.81}}, {"line": "Ti 2p3/2", "atom": "Ti5", "which_is": "surface Ti bonded to 5 O, and to S of the species", "atoms_like_it_with_itself": 1, "bond_lengths_ang": {"O": [1.84, 1.84, 1.96, 1.98, 2.03], "species S": [2.71]}, "height_over_the_clean_face's_outermost_heavy_atom_ang": -0.8, "binding_energy_eV": {"r²SCAN": 463.25, "HSE06": 463.49, "PBEsol": 462.84}, "shifts": [{"from": "the substrate's own line", "eV": {"r²SCAN": -0.15, "HSE06": -0.21, "PBEsol": -0.14}, "initial-state_part_in_r²SCAN_eV": -0.24, "final-state_part_in_r²SCAN_eV": 0.09}], "in_r²SCAN": {"bader_charge_without_and_with_the_hole_e": [2.26, 2.04], "correction_for_the_hole's_images_already_included_eV": 3.19}}], "agreement_of_the_functionals": {"shifts_whose_sign_they_agree_on": 5, "shifts_whose_sign_they_disagree_on": 0, "their_mean_span": "0.12 eV, or 34% of the shifts' mean size"}, "clean_face's_top_atoms'_binding_energies_in_r²SCAN_eV": ["Ti bonded to 5 O, 0.9 Å deep: 463.26", "Ti bonded to 6 O, 1.4 Å deep: 463.46"], "structure": {"about": "In Å, with z along the outward normal. The atoms with lines are numbered, and the rest of the species and the slab's nearest atoms follow.", "cell_ang": [[11.325, 0.0, 0.0], [0.0, 10.247, 0.0], [0.0, 0.0, 27.0]], "atoms": ["S1 0.00 0.00 0.00", "C2 -1.30 1.09 0.70", "C3 -3.47 -0.23 0.43", "C4 -4.59 -0.96 1.16", "Ti5 0.14 0.99 -2.52", "C -2.43 0.35 1.39", "H -4.19 -1.81 1.72", "H -5.10 -0.29 1.86", "H -5.33 -1.35 0.46", "H -3.91 0.61 -0.13", "H -3.00 -0.91 -0.28", "H -2.93 1.07 2.05", "H -2.03 -0.44 2.03", "H -0.75 1.72 1.40", "H -1.67 1.74 -0.10", "H -0.78 -1.04 -0.36", "O 0.14 1.97 -4.08", "O 0.12 2.65 -1.72", "O 2.04 0.51 -2.44", "O -1.78 0.52 -2.48", "O 0.13 -0.93 -3.20", "O -1.75 -2.48 -1.79", "O -5.53 -2.51 -1.77", "Ti -3.66 1.01 -2.63", "O -3.63 2.62 -1.76", "O -5.54 0.49 -2.40", "Ti 0.13 3.77 -3.16", "O -3.66 -0.95 -3.20", "Ti -1.76 -1.31 -3.24", "Ti 2.01 -1.33 -3.20", "O 2.00 -2.49 -1.78"]}, "run_times": ["the ground state of a slab in VASP, in PBEsol and then r²SCAN and then HSE06, with its answer to a field (159 atoms): 3,637 s on 16 vCPUs (Intel Xeon).", "a core hole of a slab in VASP, in PBEsol and then r²SCAN and then HSE06, 5 runs (159 atoms): 2,460 to 5,102 s each on 16 vCPUs (AMD EPYC)."]}